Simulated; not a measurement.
{"formula": "MoNi2Rh6", "space_group": "C2/m", "property": "electric field gradients and quadrupole couplings", "method": {"name": "r²SCAN", "program": "our DFT code", "known_error": "In our tests on 74 crystals, none a known magnet or with a U, 83 quadrupole couplings lay typically 10% from the measured ones, but small ones can be far off, and in four salts with nearly degenerate d orbitals Fe's Mössbauer splittings were mostly 1.6 to 3 times too large."}, "notes": ["The gradients are for atoms at rest. Vzz is the tensor's principal value of largest size. A coupling is the size of eQVzz/h, for the isotope's tabulated quadrupole moment Q (Stone, IAEA, INDC(NDS)-0833, 2021). A site's number counts its element's sites in the structure's order.", "The gradient at Ni is less sure than the known error says. In our repeats of gradients over 0.3 × 10²¹ V/m² that passed our other checks, our DFT code's and VASP's sizes differed by over a quarter at 17 of 48 sites of Ni and 12 of 44 of Ir, against 4% of all others.", "The gradients are those of the magnetic state, whose order, uneven filling of the orbitals or slight distortion can give a site a gradient or an asymmetry that the structure's symmetry forbids. Where it makes a site's atoms differ, the largest is given. An NQR line leaves out the hyperfine field of that order, which would split it."], "caution": "Some of these results are doubtful; see the notes after them.", "structure": {"cell": {"a": 8.355, "b": 3.769, "c": 7.935, "beta": 107.6}, "sites": [["Mo", "2a", 0, 0, 0], ["Ni", "4i", 0.3336, 0, 0.7791], ["Rh", "4i", 0.0041, 0, 0.3278], ["Rh", "4i", 0.3347, 0, 0.4473], ["Rh", "4i", 0.336, 0, 0.1121]], "relaxed_in": "r²SCAN", "starting_structure": "a calculated one from the Alexandria database"}, "values": {"sites": {"Mo": {"Vzz_1e21_V_per_m2": 0.52, "asymmetry": 0.69, "Vzz_axis": "at 47° to its shortest bond (to Rh)", "isotope": "95Mo", "quadrupole_coupling_size_MHz": 0.278, "highest_NQR_line_MHz": 0.077}, "Ni": {"Vzz_1e21_V_per_m2": 0.3, "asymmetry": 0.93, "isotope": "61Ni", "quadrupole_coupling_size_MHz": 1.18, "highest_NQR_line_MHz": 0.668}, "Rh1": {"Vzz_1e21_V_per_m2": 0.37, "asymmetry": 0.49}, "Rh2": {"Vzz_1e21_V_per_m2": -0.5, "asymmetry": 0.22}, "Rh3": {"Vzz_1e21_V_per_m2": 1.78, "asymmetry": 0.66}}}, "ground_state": {"method": "r²SCAN", "program": "our DFT code", "energy_above_hull_meV_per_atom": 51, "magnetic_order": "ferromagnetic", "kind_of_order_is_decided_in_this_method": false}, "notes_on_the_results": {"notes": ["By Löwdin's projections, Mo's d orbitals hold 5.15 electrons, and dxy + dx²−y² − (dxz + dyz)/2 − dz² is −0.03, with z along the axis of Vzz. These counts move charge from anions to cations, so they compare only between sites with like neighbours, and to about 0.03 electron. A positive imbalance makes Vzz more positive, but uneven p orbitals, which aren't counted, often outweigh it.", "At Ni, Rh1, Rh2 and Rh3, a coarser mesh of k-points may change the gradient by up to a quarter, or by 0.04 × 10²¹ V/m² where it is small.", "Where the asymmetry is near 1, Vzz's sign and axis say little.", "The remaining notes are on the crystal's structure and ground state.", "The magnetic order is undecided, since the lowest states are too close to rank with confidence. DFT often gives a metal weak moments that the real one lacks, so this one's may not be real."]}, "run_times": {"this_property": ["Our DFT code, r²SCAN single point with electric field gradients, 2 runs (9 atoms, spin-polarised): 2.2 min (1,680 k-points) and 4.3 min (3,456 k-points) on 16 vCPUs (AMD EPYC).", "Our DFT code, r²SCAN single point (9 atoms, 864 k-points, spin-polarised): 1.7 min on 16 vCPUs (AMD EPYC).", "Together these used 2.2 vCPU-hours."]}}